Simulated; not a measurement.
{"series": "Guests making the same hops into vacancies of amorphous Ru₇₂B₂₈: hop 1, between sites of Ru", "what_changes": "the guest", "about": "These values are gathered from the members' own records, and the series may have further members that aren't given here. A pair of members is compared in the methods that have both. The methods disagree on it if two put it in opposite orders, each by more than any stated margin, and it's otherwise too close to tell if one is within that margin. Signs are counted likewise. A percentage is null where the mean size is within the margin. Agreement between methods doesn't show that they're right.", "quantities": [{"quantity": "the energy of putting the guest on that site, against both elements, in eV", "methods_and_checks": ["Plane-wave PAW DFT, on paths that a learned potential proposed, in cells of 100 to 120 atoms that learned potentials quenched. The other methods are single points on them, and PBEsol's and RPBE's are scaled to their own volumes. This missed its check. In 16 cases in Pd–Cu–Si and Fe–Ni–B glasses, changes between guests in the main method's mean activation over the host's own atom were set against those in measured activation energies of diffusion (as tabulated by Faupel et al., Rev. Mod. Phys., 2003). They were off by a mean of 0.92 eV, or 105% of their measured size, and 20 of the 45 over 0.3 eV had the right sign. No barrier, binding, substitution energy or vacancy's energy was checked by itself. Sites differ, and one guest's barriers in one host scatter by a median 60% of their mean."], "members": [{"member": "Be", "r²SCAN": -0.52, "PBEsol": -0.46, "RPBE": -0.52}, {"member": "B", "r²SCAN": 0.25, "PBEsol": 0.17, "RPBE": 0.25}, {"member": "Na", "r²SCAN": 2.02, "PBEsol": 2.33, "RPBE": 2.22}, {"member": "Mg", "r²SCAN": 0.02, "PBEsol": 0.21, "RPBE": 0.1}, {"member": "Al", "r²SCAN": -1.12, "PBEsol": -0.97, "RPBE": -1.01}, {"member": "Si", "r²SCAN": -0.74, "PBEsol": -0.86, "RPBE": -0.69}, {"member": "P", "r²SCAN": -0.09, "PBEsol": -0.29, "RPBE": -0.02}, {"member": "K", "r²SCAN": 4.32, "PBEsol": 4.6, "RPBE": 4.55}, {"member": "Ti", "r²SCAN": -1.73, "PBEsol": -1.56, "RPBE": -1.56}, {"member": "V", "r²SCAN": -1.19, "PBEsol": -1.07, "RPBE": -1.09}, {"member": "Cr"}, {"member": "Mn"}, {"member": "Fe"}, {"member": "Co"}, {"member": "Ni"}, {"member": "Cu", "r²SCAN": 0.23, "PBEsol": 0.25, "RPBE": 0.28}, {"member": "Zn", "r²SCAN": 0.02, "PBEsol": 0.11, "RPBE": 0.14}, {"member": "Ga", "r²SCAN": -0.27, "PBEsol": -0.22, "RPBE": -0.15}, {"member": "Ge", "r²SCAN": 0.2, "PBEsol": 0.1, "RPBE": 0.2}, {"member": "Zr", "r²SCAN": -1.09, "PBEsol": -0.89, "RPBE": -1.0}, {"member": "Nb", "r²SCAN": -0.93, "PBEsol": -0.76, "RPBE": -0.87}, {"member": "Rh", "r²SCAN": -0.18, "PBEsol": -0.2, "RPBE": -0.16}, {"member": "Pd", "r²SCAN": 0.29, "PBEsol": 0.18, "RPBE": 0.29}, {"member": "Ag", "r²SCAN": 1.61, "PBEsol": 1.48, "RPBE": 1.6}, {"member": "In", "PBEsol": 0.99, "RPBE": 1.12}, {"member": "Sn", "r²SCAN": 0.5, "PBEsol": 0.62, "RPBE": 0.61}, {"member": "Sb", "r²SCAN": 0.76, "PBEsol": 0.77, "RPBE": 0.81}, {"member": "La", "r²SCAN": 0.83, "PBEsol": 0.97, "RPBE": 0.83}, {"member": "Hf", "r²SCAN": -1.3, "PBEsol": -1.07, "RPBE": -1.15}, {"member": "Ta", "r²SCAN": -1.11, "PBEsol": -0.93, "RPBE": -1.03}, {"member": "W", "r²SCAN": -0.26, "PBEsol": -0.24, "RPBE": -0.3}, {"member": "Re", "r²SCAN": -0.15, "PBEsol": -0.12, "RPBE": -0.16}, {"member": "Ir", "r²SCAN": -0.15, "PBEsol": -0.14, "RPBE": -0.14}, {"member": "Pt", "r²SCAN": -0.05, "RPBE": -0.02}, {"member": "Au", "r²SCAN": 1.17, "PBEsol": 1.12, "RPBE": 1.15}, {"member": "Bi", "r²SCAN": 2.09, "PBEsol": 2.02, "RPBE": 2.06}]}, {"quantity": "the guest's binding to the vacancy, positive where they attract, in eV", "methods_and_checks": ["Plane-wave PAW DFT, on paths that a learned potential proposed, in cells of 100 to 120 atoms that learned potentials quenched. The other methods are single points on them, and PBEsol's and RPBE's are scaled to their own volumes. This missed its check. In 16 cases in Pd–Cu–Si and Fe–Ni–B glasses, changes between guests in the main method's mean activation over the host's own atom were set against those in measured activation energies of diffusion (as tabulated by Faupel et al., Rev. Mod. Phys., 2003). They were off by a mean of 0.92 eV, or 105% of their measured size, and 20 of the 45 over 0.3 eV had the right sign. No barrier, binding, substitution energy or vacancy's energy was checked by itself. Sites differ, and one guest's barriers in one host scatter by a median 60% of their mean."], "members": [{"member": "Be", "r²SCAN": -0.43, "PBEsol": -0.5, "RPBE": -0.5}, {"member": "B", "note": "Its record lists a doubt.", "r²SCAN": -0.15, "PBEsol": -0.31, "RPBE": -0.25}, {"member": "Na", "note": "The guest's places with and without the vacancy are 1.8 Å apart, so the difference between two sites might count as binding."}, {"member": "Mg", "note": "The guest's places with and without the vacancy are 1.5 Å apart, so the difference between two sites might count as binding."}, {"member": "Al", "note": "Its record lists a doubt.", "r²SCAN": 0.04, "PBEsol": 0.1, "RPBE": 0.0}, {"member": "Si", "r²SCAN": -0.1, "PBEsol": 0.01, "RPBE": -0.13}, {"member": "P", "note": "Its record lists a doubt.", "r²SCAN": 0.34, "PBEsol": 0.3, "RPBE": 0.25}, {"member": "K", "note": "The guest's places with and without the vacancy are 1.5 Å apart, so the difference between two sites might count as binding."}, {"member": "Ti", "note": "The guest's places with and without the vacancy are 1.1 Å apart, so the difference between two sites might count as binding."}, {"member": "V", "r²SCAN": -0.18, "PBEsol": -0.17, "RPBE": -0.2}, {"member": "Cr"}, {"member": "Mn"}, {"member": "Fe"}, {"member": "Co"}, {"member": "Ni"}, {"member": "Cu", "r²SCAN": -0.1, "PBEsol": -0.11, "RPBE": -0.1}, {"member": "Zn", "note": "The guest's places with and without the vacancy are 2.1 Å apart, so the difference between two sites would count as binding."}, {"member": "Ga", "note": "The guest's places with and without the vacancy are 2.2 Å apart, so the difference between two sites would count as binding."}, {"member": "Ge", "note": "The pair falls from its start with hardly any barrier, so that is no resting place."}, {"member": "Zr", "note": "The guest's places with and without the vacancy are 1.4 Å apart, so the difference between two sites might count as binding."}, {"member": "Nb", "note": "The guest's places with and without the vacancy are 1.9 Å apart, so the difference between two sites would count as binding."}, {"member": "Rh", "r²SCAN": 0.02, "PBEsol": 0.0, "RPBE": 0.0}, {"member": "Pd", "note": "The pair falls from its start with hardly any barrier, so that is no resting place."}, {"member": "Ag", "note": "The guest's places with and without the vacancy are 2.1 Å apart, so the difference between two sites would count as binding."}, {"member": "In", "note": "The guest's places with and without the vacancy are 2.1 Å apart, so the difference between two sites would count as binding."}, {"member": "Sn", "note": "The pair falls from its start with hardly any barrier, so that is no resting place."}, {"member": "Sb", "note": "The pair falls from its start with hardly any barrier, so that is no resting place."}, {"member": "La", "note": "The guest's places with and without the vacancy are 1.4 Å apart, so the difference between two sites might count as binding."}, {"member": "Hf", "note": "The guest's places with and without the vacancy are 1.2 Å apart, so the difference between two sites might count as binding."}, {"member": "Ta", "note": "The pair falls from its start with hardly any barrier, so that is no resting place."}, {"member": "W", "r²SCAN": -0.01, "PBEsol": 0.05, "RPBE": -0.05}, {"member": "Re", "PBEsol": -0.05, "RPBE": -0.1}, {"member": "Ir", "r²SCAN": 0.04, "PBEsol": 0.03, "RPBE": 0.02}, {"member": "Pt", "r²SCAN": 0.27, "PBEsol": 0.21, "RPBE": 0.22}, {"member": "Au", "note": "The pair falls from its start with hardly any barrier, so that is no resting place."}, {"member": "Bi", "note": "The guest's places with and without the vacancy are 1.8 Å apart, so the difference between two sites might count as binding."}]}, {"quantity": "the hop's barrier, in eV", "methods_and_checks": ["Plane-wave PAW DFT, on paths that a learned potential proposed, in cells of 100 to 120 atoms that learned potentials quenched. The other methods are single points on them, and PBEsol's and RPBE's are scaled to their own volumes. This missed its check. In 16 cases in Pd–Cu–Si and Fe–Ni–B glasses, changes between guests in the main method's mean activation over the host's own atom were set against those in measured activation energies of diffusion (as tabulated by Faupel et al., Rev. Mod. Phys., 2003). They were off by a mean of 0.92 eV, or 105% of their measured size, and 20 of the 45 over 0.3 eV had the right sign. No barrier, binding, substitution energy or vacancy's energy was checked by itself. Sites differ, and one guest's barriers in one host scatter by a median 60% of their mean."], "members": [{"member": "Be", "RPBE": 0.06}, {"member": "B", "note": "Its record lists a doubt.", "r²SCAN": 0.84, "PBEsol": 0.9, "RPBE": 0.85}, {"member": "Na", "note": "From both sites the guest relaxed to within 1 Å of one place, so it makes no hop between them."}, {"member": "Mg", "note": "From both sites the guest relaxed to within 1 Å of one place, so it makes no hop between them."}, {"member": "Al", "note": "Its record lists a doubt.", "r²SCAN": 0.1, "PBEsol": -0.01, "RPBE": 0.04}, {"member": "Si", "r²SCAN": 0.19, "PBEsol": 0.11, "RPBE": 0.14}, {"member": "P", "note": "Its record lists a doubt.", "r²SCAN": 0.67, "PBEsol": 0.58, "RPBE": 0.61}, {"member": "K", "note": "From both sites the guest relaxed to within 1 Å of one place, so it makes no hop between them."}, {"member": "Ti", "note": "From both sites the guest relaxed to within 1 Å of one place, so it makes no hop between them."}, {"member": "V", "r²SCAN": 0.25, "PBEsol": 0.16, "RPBE": 0.22}, {"member": "Cr"}, {"member": "Mn"}, {"member": "Fe"}, {"member": "Co"}, {"member": "Ni"}, {"member": "Cu", "PBEsol": 0.02, "RPBE": -0.01}, {"member": "Zn", "note": "From both sites the guest relaxed to within 1 Å of one place, so it makes no hop between them."}, {"member": "Ga", "note": "From both sites the guest relaxed to within 1 Å of one place, so it makes no hop between them."}, {"member": "Ge", "note": "The guest hardly rests at its start, as its path rises by under 0.05 eV, on the band or in the single points."}, {"member": "Zr", "note": "From both sites the guest relaxed to within 1 Å of one place, so it makes no hop between them."}, {"member": "Nb", "note": "From both sites the guest relaxed to within 1 Å of one place, so it makes no hop between them."}, {"member": "Ru", "r²SCAN": 0.53, "PBEsol": 0.41, "RPBE": 0.45}, {"member": "Rh", "r²SCAN": 0.2, "PBEsol": 0.11, "RPBE": 0.12}, {"member": "Pd", "note": "The guest hardly rests at its start, as its path rises by under 0.05 eV, on the band or in the single points."}, {"member": "Ag", "note": "From both sites the guest relaxed to within 1 Å of one place, so it makes no hop between them."}, {"member": "In", "note": "From both sites the guest relaxed to within 1 Å of one place, so it makes no hop between them."}, {"member": "Sn", "note": "The guest hardly rests at its start, as its path rises by under 0.05 eV, on the band or in the single points."}, {"member": "Sb", "note": "The guest hardly rests at its start, as its path rises by under 0.05 eV, on the band or in the single points."}, {"member": "La", "note": "From both sites the guest relaxed to within 1 Å of one place, so it makes no hop between them."}, {"member": "Hf", "note": "From both sites the guest relaxed to within 1 Å of one place, so it makes no hop between them."}, {"member": "Ta", "note": "The guest hardly rests at its start, as its path rises by under 0.05 eV, on the band or in the single points."}, {"member": "W", "r²SCAN": 0.4, "PBEsol": 0.21, "RPBE": 0.36}, {"member": "Re", "r²SCAN": 0.78, "PBEsol": 0.59, "RPBE": 0.68}, {"member": "Ir", "r²SCAN": 0.49, "PBEsol": 0.34, "RPBE": 0.42}, {"member": "Pt", "r²SCAN": 0.18}, {"member": "Au", "note": "The guest hardly rests at its start, as its path rises by under 0.05 eV, on the band or in the single points."}, {"member": "Bi", "note": "From both sites the guest relaxed to within 1 Å of one place, so it makes no hop between them."}]}, {"quantity": "the energy of forming the vacancy beside the guest and making the hop, over that for the host's own atom, in eV", "methods_and_checks": ["Plane-wave PAW DFT, on paths that a learned potential proposed, in cells of 100 to 120 atoms that learned potentials quenched. The other methods are single points on them, and PBEsol's and RPBE's are scaled to their own volumes. This missed its check. In 16 cases in Pd–Cu–Si and Fe–Ni–B glasses, changes between guests in the main method's mean activation over the host's own atom were set against those in measured activation energies of diffusion (as tabulated by Faupel et al., Rev. Mod. Phys., 2003). They were off by a mean of 0.92 eV, or 105% of their measured size, and 20 of the 45 over 0.3 eV had the right sign. No barrier, binding, substitution energy or vacancy's energy was checked by itself. Sites differ, and one guest's barriers in one host scatter by a median 60% of their mean."], "members": [{"member": "Be", "r²SCAN": -0.02, "PBEsol": 0.01, "RPBE": 0.11}, {"member": "B", "note": "Its record lists a doubt.", "r²SCAN": 0.47, "PBEsol": 0.8, "RPBE": 0.65}, {"member": "Na", "note": "From both sites the guest relaxed to within 1 Å of one place, so it makes no hop between them."}, {"member": "Mg", "note": "From both sites the guest relaxed to within 1 Å of one place, so it makes no hop between them."}, {"member": "Al", "note": "Its record lists a doubt.", "r²SCAN": -0.47, "PBEsol": -0.52, "RPBE": -0.41}, {"member": "Si", "r²SCAN": -0.23, "PBEsol": -0.31, "RPBE": -0.18}, {"member": "P", "note": "Its record lists a doubt.", "r²SCAN": -0.19, "PBEsol": -0.12, "RPBE": -0.09}, {"member": "K", "note": "From both sites the guest relaxed to within 1 Å of one place, so it makes no hop between them."}, {"member": "Ti", "note": "From both sites the guest relaxed to within 1 Å of one place, so it makes no hop between them."}, {"member": "V", "r²SCAN": -0.09, "PBEsol": -0.09, "RPBE": -0.02}, {"member": "Cr"}, {"member": "Mn"}, {"member": "Fe"}, {"member": "Co"}, {"member": "Ni"}, {"member": "Cu", "r²SCAN": -0.35, "PBEsol": -0.28, "RPBE": -0.35}, {"member": "Zn", "note": "From both sites the guest relaxed to within 1 Å of one place, so it makes no hop between them."}, {"member": "Ga", "note": "From both sites the guest relaxed to within 1 Å of one place, so it makes no hop between them."}, {"member": "Ge", "note": "The guest hardly rests at its start, as its path rises by under 0.05 eV, on the band or in the single points."}, {"member": "Zr", "note": "From both sites the guest relaxed to within 1 Å of one place, so it makes no hop between them."}, {"member": "Nb", "note": "From both sites the guest relaxed to within 1 Å of one place, so it makes no hop between them."}, {"member": "Rh", "r²SCAN": -0.35, "PBEsol": -0.3, "RPBE": -0.33}, {"member": "Pd", "note": "The guest hardly rests at its start, as its path rises by under 0.05 eV, on the band or in the single points."}, {"member": "Ag", "note": "From both sites the guest relaxed to within 1 Å of one place, so it makes no hop between them."}, {"member": "In", "note": "From both sites the guest relaxed to within 1 Å of one place, so it makes no hop between them."}, {"member": "Sn", "note": "The guest hardly rests at its start, as its path rises by under 0.05 eV, on the band or in the single points."}, {"member": "Sb", "note": "The guest hardly rests at its start, as its path rises by under 0.05 eV, on the band or in the single points."}, {"member": "La", "note": "From both sites the guest relaxed to within 1 Å of one place, so it makes no hop between them."}, {"member": "Hf", "note": "From both sites the guest relaxed to within 1 Å of one place, so it makes no hop between them."}, {"member": "Ta", "note": "The guest hardly rests at its start, as its path rises by under 0.05 eV, on the band or in the single points."}, {"member": "W", "r²SCAN": -0.11, "PBEsol": -0.25, "RPBE": -0.04}, {"member": "Re", "r²SCAN": 0.33, "PBEsol": 0.23, "RPBE": 0.33}, {"member": "Ir", "PBEsol": -0.1, "RPBE": -0.05}, {"member": "Pt", "r²SCAN": -0.61, "PBEsol": -0.55, "RPBE": -0.59}, {"member": "Au", "note": "The guest hardly rests at its start, as its path rises by under 0.05 eV, on the band or in the single points."}, {"member": "Bi", "note": "From both sites the guest relaxed to within 1 Å of one place, so it makes no hop between them."}]}]}